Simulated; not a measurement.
{"formula": "Sc4NbRh5", "space_group": "P4/mmm", "property": "plasma frequency and Fermi velocity", "method": {"name": "r²SCAN", "program": "The DFT code and BoltzTraP2 26.3.1", "known_error": "In our tests on 28 metals, its plasma frequencies missed the measured ones by 13% in the median and were mostly too high, most of all in the magnets Fe and FeSn, at 1.7 and 2.6 times the measured."}, "notes": ["BoltzTraP2 interpolated the bands from 5580 irreducible k-points. The sums over the Fermi surface are at 300 K, without spin–orbit coupling. The plasma frequency is Drude's, unscreened. All electrons are taken to have one mean free path λ, which isn't calculated. Correlations that make electrons heavier are left out."], "structure": {"cell": {"a": 3.151, "c": 16.497}, "sites": [["Sc", "2g", 0, 0, 0.2016], ["Sc", "2g", 0, 0, 0.4004], ["Nb", "1a", 0, 0, 0], ["Rh", "1d", 0.5, 0.5, 0.5], ["Rh", "2h", 0.5, 0.5, 0.1], ["Rh", "2h", 0.5, 0.5, 0.3002]], "relaxed_in": "r²SCAN", "starting_structure": "a calculated one from the Alexandria database"}, "values": {"plasma_frequency_eV": 4.26, "rms_fermi_velocity_1e5_m_per_s": 4.45, "resistivity_times_mean_free_path_1e-16_ohm_m2": 13.1, "lowest_plasma_frequency_eV": 3.82, "highest_plasma_frequency_eV": 5.03, "resistivity_times_mean_free_path_along_best_axis_1e-16_ohm_m2": 10.3, "resistivity_times_mean_free_path_along_worst_axis_1e-16_ohm_m2": 15.2}, "ground_state": {"method": "r²SCAN", "program": "dft", "energy_above_hull_meV_per_atom": 51, "magnetic_order": "none"}, "notes_on_the_results": {"notes": ["The plasma frequency is 3.82 eV in the ab plane and 5.03 along c, with a root mean square of 4.26. On their own k-mesh, these sums have 0.57 states per eV and atom at the Fermi level.", "The resistivity times λ is 15.2 × 10⁻¹⁶ Ω m² in the ab plane and 10.3 along c, with a harmonic mean of 13.1."]}, "run_times": {"this_property": ["r²SCAN single point with band energies (10 atoms, 324 k-points, bands at 63 k-points): 18 s on 4 vCPUs (AMD EPYC).", "r²SCAN single point with band energies, 15 runs (10 atoms, 324 k-points): from 9 s (bands at 330 k-points) to 28 s (bands at 1,116 k-points) on 16 vCPUs (AMD EPYC), summing to 4.8 min.", "BoltzTraP2, band interpolation and Boltzmann transport, 5 runs (10 atoms): from 6 s (9 bands, 63 irreducible k-points) to 34 s (10 bands, 2,079 irreducible k-points) on 4 vCPUs (AMD EPYC), summing to 63 s.", "BoltzTraP2, band interpolation and Boltzmann transport (10 atoms, 10 bands, 5,580 irreducible k-points): 2.4 min on 32 vCPUs (Intel Xeon).", "Together these used 2.6 vCPU-hours."]}}